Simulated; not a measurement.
{"formula": "NaSbS2", "space_group": "C2/m", "property": "refractive index and optical absorption", "method": {"name": "r²SCAN by independent particles, moved to HSE06's gap, without excitons, local fields, phonons or spin–orbit coupling", "program": "dft", "known_error": "In our tests on 54 crystals with direct gaps over 1.2 eV, it missed the refractive index measured below the gap by 3% on average, while Abbe numbers were about a quarter too high, and absorption near the edge was often only half the measured."}, "notes": ["If p, d or f levels of Sb form a band edge, spin–orbit coupling mixes them, which can shrink the spread between polarisations.", "Coordinates of k are in the reciprocal axes of the conventional cell.", "The remaining notes are on the crystal's structure and ground state.", "A real form can lie above another if it is made at high pressure or temperature. DFT can also misrank two forms, as r²SCAN puts rutile above anatase, and hcp Co above bcc."], "caution": "The crystal's structure or ground state is in some doubt; see the notes after the results.", "values": {"refractive_index_at_long_wavelengths": 3.59, "electronic_permittivity": 14.1, "refractive_index_at_589_nm": 2.76, "refractive_index_at_589_nm_by_polarisation": {"along b": 2.06, "nearly perpendicular to the ab plane": 2.87, "at 5° from a": 3.36}, "birefringence_at_long_wavelengths": 2.554, "birefringence_at_589_nm": 1.305, "abbe_number": null, "onset_of_direct_absorption_at_1_per_μm_eV": 0.87, "onset_above_band_gap_eV": 0.0, "onset_of_direct_absorption_at_10_per_μm_eV": 1.13, "direct_absorption_at_589_nm_per_μm": 34, "efficiency_of_an_ideal_solar_cell_0.5_μm_thick_by_direct_absorption_percent": 28.0}, "structure": {"cell": {"a": 12.773, "b": 5.571, "c": 5.897, "beta": 116.07}, "sites": [["Na", "4i", 0.1268, 0, 0.374], ["Sb", "4i", 0.3668, 0, 0.084], ["S", "4i", 0.1371, 0, 0.8767], ["S", "4i", 0.3786, 0, 0.6862]], "relaxed_in": "r²SCAN", "starting_structure": "a calculated one from the Materials Project"}, "ground_state": {"method": "r²SCAN", "program": "dft", "energy_above_hull_meV_per_atom": 27, "magnetic_order": "none"}, "notes_on_the_results": {"notes": ["Every transition is moved up by 0.26 eV, which makes the least direct gap 0.87 eV, as in HSE06. That is also its band gap.", "The transition across r²SCAN's least direct gap, at a point near k = (0.95, 0.44, −0.51), is allowed: its Kane energy 2|p|²/m is 5.41 eV, as a mean over polarisations.", "Some polarisation reaches 1 per μm at 0.87 eV, and at 1.65 eV all of them do, a spread of 0.77 eV. The first polarisation lies along b and the last perpendicular to the ab plane, 90° apart.", "Up to 8 eV, the mean ε₂, smoothed, has peaks of 15 at 1.6 eV and 11 at 3.5 eV.", "Light of 589 nm lies above the direct gap, so the index there is the real part of a complex one, which we haven't tested and which can change fast with the wavelength. The mean index doesn't rise from 656 nm to 486, where it is 3.24 and 2.72, so it has no Abbe number.", "The mean indices, the absorption, its onsets and the efficiency are from n and k averaged over the three principal polarisations, whose permittivities are the eigenvalues of the complex tensor. The electronic permittivity is the mean of those eigenvalues in the static limit, and so needn't be the mean index squared. At 589 nm the three polarisations have indices of 2.06, 2.87 and 3.36, and coefficients 4πk/λ of 93, 6.2 and 3.9 per μm. The onsets that are given for single polarisations are for linear ones, which needn't be these. Where the polarisations differ much, a real film or powder can be far from their mean, depending on its grains' size and orientation. Strong transitions at lower photon energies push at least one polarisation's ε₁ near or below zero there. Local fields and those transitions' lifetimes would move and weaken that resonance, so the values at this wavelength are only rough.", "Sunlight (AM1.5G) offers 52.1 mA/cm² above the band gap of 0.87 eV, of which a film 500 nm thick on a mirror, with no reflection at its front, absorbs 52.1. With only the radiative loss of a perfect absorber with that gap, a film's efficiency would be 28.0%.", "The onsets share the error of HSE06's gap. In our tests on 27 semiconductors to which it gave under 1 eV, HSE06 missed the measured gap by 0.2 eV on average.", "The remaining notes are on the crystal's structure and ground state.", "The crystal lies 27 meV per atom above another structure of this formula, one from the Materials Project in space group C2/c.", "Without spin–orbit coupling, a narrow gap in r²SCAN of a compound of Sb, Te, Hg or Tl can be too wide as well as too narrow."]}, "run_times": {"this_property": ["HSE06 single point with band energies (8 atoms, 75 k-points, bands at 3 k-points): 17 s on 16 vCPUs (AMD EPYC).", "r²SCAN single point with independent-particle optics, 2 runs (8 atoms, 96 k-points): 11 s (1 k-point for the optics, 13 empty bands) and 8.5 min (36 empty bands) on 4 vCPUs (AMD EPYC).", "Together these used 39 vCPU-minutes."]}}